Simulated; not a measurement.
{"formula": "HfFeIr4Zn2", "space_group": "P4/mmm", "property": "plasma frequency and Fermi velocity", "method": {"name": "r²SCAN", "program": "The DFT code and BoltzTraP2 26.3.1", "known_error": "In our tests on 28 metals, its plasma frequencies missed the measured ones by 13% in the median and were mostly too high, most of all in the magnets Fe and FeSn, at 1.7 and 2.6 times the measured."}, "notes": ["BoltzTraP2 interpolated the bands from 168 irreducible k-points. The sums over the Fermi surface are at 300 K, without spin–orbit coupling. The plasma frequency is Drude's, unscreened. All electrons are taken to have one mean free path λ, which isn't calculated. Correlations that make electrons heavier are left out.", "These are the figures of the magnetic order that is given, and can change much with that order.", "The remaining notes are on the crystal's structure and ground state.", "r²SCAN puts the magnetic metals Cr, Fe and Co too low in energy beside many of their compounds, so one that has been made can seem unstable, most of all where that element is among its competing phases.", "r²SCAN can give a metal moments that are too large, or that the real one lacks, and can choose the wrong order."], "values": {"plasma_frequency_eV": 3.61, "rms_fermi_velocity_1e5_m_per_s": 6.26, "resistivity_times_mean_free_path_1e-16_ohm_m2": 24.3, "lowest_plasma_frequency_eV": 3.51, "highest_plasma_frequency_eV": 3.66, "resistivity_times_mean_free_path_along_best_axis_1e-16_ohm_m2": 23.7, "resistivity_times_mean_free_path_along_worst_axis_1e-16_ohm_m2": 25.6, "spin_polarisation_of_current_percent": 53}, "structure": {"cell": {"a": 4.323, "c": 6.172}, "sites": [["Hf", "1a", 0, 0, 0], ["Fe", "1d", 0.5, 0.5, 0.5], ["Ir", "4i", 0, 0.5, 0.2637], ["Zn", "1b", 0, 0, 0.5], ["Zn", "1c", 0.5, 0.5, 0]], "relaxed_in": "r²SCAN", "starting_structure": "a calculated one from the Open Quantum Materials Database"}, "ground_state": {"method": "r²SCAN", "program": "dft", "energy_above_hull_meV_per_atom": 22, "magnetic_order": "ferromagnetic"}, "notes_on_the_results": {"notes": ["The plasma frequency is 3.66 eV in the ab plane and 3.51 along c, with a root mean square of 3.61.", "The resistivity times λ is 23.7 × 10⁻¹⁶ Ω m² in the ab plane and 25.6 along c, with a harmonic mean of 24.3.", "The mean plasma frequency is 3.16 eV for the majority spin and 1.75 eV for the minority spin, which add in squares. In these sums the two spins have 0.14 and 0.05 states per eV and atom, with root-mean-square velocities of 6.30 and 6.14 × 10⁵ m/s. With one relaxation time, the current's spin polarisation is 53%, in favour of the majority spin."]}, "run_times": {"this_property": ["r²SCAN single point with band energies, 3 runs (8 atoms, 768 k-points, spin-polarised): from 15 s (bands at 75 k-points) to 27 s (bands at 320 k-points) on 16 vCPUs (AMD EPYC), summing to 60 s.", "BoltzTraP2, band interpolation and Boltzmann transport, 2 runs (8 atoms): 12 s (11 bands, 168 irreducible k-points) and 14 s (12 bands, 75 irreducible k-points) on 4 vCPUs (AMD EPYC).", "Together these used 18 vCPU-minutes."]}}